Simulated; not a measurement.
{"formula": "SrZrTeO6", "space_group": "P-31c", "property": "Seebeck coefficient against doping and temperature", "of": {"carriers": "holes"}, "method": {"name": "Boltzmann equation at a constant relaxation time, on HSE06's bands with spin–orbit coupling, as our own script fitted them to its levels and r²SCAN's", "program": "The DFT code and BoltzTraP2 26.3.1", "known_error": "In our only tests with gaps over 1 eV in r²SCAN, on three oxides and TiCoSb, whose gaps reach 2.2 eV, it fell short of all 14 measured coefficients, typically by a third. Our checks add no k-points between the lines that a note describes, so a value can occasionally be off by several times what they show, above all where many bands cross near an edge, as in a supercell."}, "notes": ["Each mass is that of one parabolic band with as many holes and the same conductivity or Seebeck coefficient.", "The values without an axis are for grains of all orientations side by side.", "While one sign of carrier conducts, the coefficient depends on how the relaxation time changes with energy, and not on its length. The second set of values has scattering in proportion to the density of states, which in doped crystals missed measurements by more, nearly always falling short, and sometimes had the wrong sign.", "Doping only moves the Fermi level in the static crystal's bands, which is crude at 10²¹ per cm³. Phonon drag and polarons are left out, and whether the crystal can be so doped or so heated isn't calculated.", "The remaining notes are on the crystal's structure and ground state.", "The gap in r²SCAN is typically 20 to 30% too narrow, by our tests."], "caution": "Some of these results are doubtful; see the notes after them.", "structure": {"cell": {"a": 5.418, "c": 10.512}, "sites": [["Sr", "2b", 0, 0, 0], ["Zr", "2c", "1/3", "2/3", 0.25], ["Te", "2d", "2/3", "1/3", 0.25], ["O", "12i", 0.0242, 0.3891, 0.6465]], "relaxed_in": "r²SCAN", "starting_structure": "a calculated one from the Alexandria database"}, "values": {"net_doping_per_cm3": [1e+18, 1e+19, 1e+20, 1e+21], "seebeck_coefficient_microvolt_per_K": {"300 K": [726, 527, 331, 147], "600 K": [806, 608, 410, 215], "900 K": [852, 654, 455, 259]}, "seebeck_coefficient_with_scattering_by_density_of_states_microvolt_per_K": {"300 K": [664, 466, 269, 85], "600 K": [761, 563, 365, 175], "900 K": [821, 623, 425, 232]}, "seebeck_coefficient_by_axis_microvolt_per_K": {"a": {"300 K": [725, 527, 330, 145], "600 K": [804, 606, 408, 213], "900 K": [851, 653, 455, 259]}, "c": {"300 K": [726, 528, 332, null], "600 K": [null, null, null, null], "900 K": [null, null, null, null]}}, "conductivity_over_relaxation_time_1e18_per_ohm_m_s": {"300 K": [0.0062, 0.062, 0.6, 5.0], "600 K": [0.0036, 0.036, 0.35, 3.2], "900 K": [0.0026, 0.026, 0.26, 2.4]}, "conductivity_over_relaxation_time_by_axis_1e18_per_ohm_m_s": {"a": {"300 K": [0.0071, 0.071, 0.69, 5.8], "600 K": [0.004, 0.04, 0.4, 3.6], "900 K": [0.0029, 0.029, 0.29, 2.7]}, "c": {"300 K": [0.0044, 0.044, 0.43, null], "600 K": [null, null, null, null], "900 K": [null, null, null, null]}}, "fermi_level_below_the_valence_band_top_eV": {"300 K": [-0.16, -0.1, -0.04, 0.03], "600 K": [-0.39, -0.27, -0.15, -0.02], "900 K": [-0.63, -0.45, -0.27, -0.09]}, "conductivity_mass_in_electron_masses": {"300 K": [4.6, 4.6, 4.7, 5.6], "600 K": [7.9, 7.9, 8.0, 8.8], "900 K": [11, 11, 11, 12]}, "seebeck_mass_in_electron_masses": {"300 K": [6.0, 6.0, 6.0, 6.0], "600 K": [5.6, 5.6, 5.6, 5.5], "900 K": [5.3, 5.3, 5.3, 5.3]}, "highest_power_factor_over_relaxation_time_1e10_W_per_m_K2_s": {"300 K": 11, "600 K": 15, "900 K": 16}, "doping_at_that_power_factor_per_cm3": {"300 K": 7e+20, "600 K": 1e+21, "900 K": 1e+21}, "seebeck_coefficient_at_that_power_factor_microvolt_per_K": {"300 K": 176, "600 K": 215, "900 K": 259}, "gap_of_these_bands_eV": 4.81}, "ground_state": {"method": "r²SCAN", "program": "dft", "energy_above_hull_meV_per_atom": 21, "magnetic_order": "none"}, "notes_on_the_results": {"notes": ["The bands are r²SCAN's, corrected by a fit to HSE06's own levels at 36 k-points. Near the edges the fit misses a point that is left out of it by about 3 meV, on average.", "The bands have a gap of 4.81 eV.", "Within 0.3 eV of their top, the valence bands have maxima at M (3 valleys), at L (3 valleys, 0.08 eV lower), at Γ (one valley, 0.14 eV lower), at Γ (one valley, 0.18 eV lower) and further off at other points. Valleys with a barrier of under 15 meV between them count as one. Where two bands cross, the interpolation can make the crossing look like a valley.", "The sums count the calculated bands' states within 1.2 eV of the band edges, with BoltzTraP2's limit on the Fermi function's argument (fd._FD_XMAX) set to 60. For the second set, our script finds the mean squared velocity at each energy in bins of 0.005 meV, on up to eight randomly shifted k-meshes.", "BoltzTraP2 interpolated the bands from 109 k-points that symmetry leaves distinct, and misses further points near the edges by about 3 meV. The crystal's lattice planes lie up to 10.5 Å apart, so each k-point near a band edge was put on a line of 16 across the zone, at right angles to those planes. As a check, the sums were repeated with lines of half as many, and with a Fourier series that is smoother from one line to the next, each time with other random shifts. That changes the given tables of Seebeck coefficients and conductivities by 5% or less, with a coefficient's size taken as at least 86 μV/K and at most 500. Any that it changes by over 5%, or doesn't give, is null, as is an axis's coefficient wherever its conductivity is. So is any mass or power factor that rests on one, or itself changes by over 10%, or whose best doping isn't settled.", "The highest power factor is sought among the dopings of 10¹⁷ to 10²¹ per cm³ that give the coefficient the carriers' own sign, and leave the Fermi level within 0.5 eV of the gap. At 600 and 900 K it is still rising at one of those limits."]}, "run_times": {"this_property": ["r²SCAN+SOC single point with band energies, 3 runs (18 atoms, 48 k-points): from 11 s (bands at 6 k-points) to 27 s (bands at 47 k-points) on 16 vCPUs (AMD EPYC), summing to 59 s.", "Gaussian-process model of a hybrid's correction to the bands, 3 runs: 1 to 2 s each on 4 vCPUs (AMD EPYC), summing to 5 s.", "HSE06+SOC single point with band energies, 3 runs (18 atoms, 18 k-points, light settings): from 2.2 min (bands at 9 k-points) to 3.4 min (bands at 12 k-points) on 16 vCPUs (AMD EPYC), summing to 8.1 min.", "r²SCAN+SOC single point with band energies (18 atoms, 48 k-points, bands at 80 k-points): 27 s on 16 vCPUs (Intel Xeon).", "BoltzTraP2, band interpolation and Boltzmann transport, 3 runs (18 atoms, 18 bands): from 15 s (57 irreducible k-points) to 16 s (109 irreducible k-points) on 4 vCPUs (AMD EPYC), summing to 47 s.", "BoltzTraP2, band interpolation and search for valleys (18 atoms, 18 bands, 35 irreducible k-points): 2 s on 4 vCPUs (AMD EPYC).", "Together these used 2.6 vCPU-hours."]}}